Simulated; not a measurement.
{"formula": "Ag2ZnSiTe4", "space_group": "I-4", "property": "surface energy and band edges", "of": {"face": "(1 1 0)", "termination": "half a plane of AgZn, with Te at 0.16 Å beneath it as cut"}, "method": {"name": "r²SCAN+rVV10 on a slab", "program": "dft"}, "notes": ["The cut leaves half of one plane on each side, and a face that ends in a whole plane can have very different values.", "The cut breaks 7.6 Ag–Te (2.75 to 2.79 Å) and 3.8 Zn–Te (2.63 Å) bonds per nm², for the two new faces together.", "The slab is bare and stoichiometric. A learned potential (PET-OMat) chose its cut and starting positions, from which r²SCAN+rVV10 relaxed it, with its middle held.", "The values leave out spin–orbit coupling.", "The remaining notes are on the crystal's structure and ground state.", "r²SCAN+rVV10 puts Cu's and Ag's filled d levels too high, so such a compound's gap is typically 0.6 to 1.1 eV too narrow, and can close.", "With spin–orbit coupling a gap in r²SCAN+rVV10 is usually too narrow, so it needn't be nearer the real one than the gap without."], "caution": "Some of these results are doubtful; see the notes after them.", "values": {"surface_energy_J_per_m2": null, "ionisation_energy_eV": null, "electron_affinity_eV": null}, "structure": {"cell": {"a": 6.303, "c": 11.816}, "sites": [["Ag", "2a", 0, 0, 0], ["Ag", "2c", 0, 0.5, 0.25], ["Zn", "2b", 0, 0, 0.5], ["Si", "2d", 0, 0.5, 0.75], ["Te", "8g", 0.2243, 0.2593, 0.6269]], "relaxed_in": "r²SCAN+rVV10", "starting_structure": "a calculated one, made by putting other elements into a structure from the Materials Project or the Crystallography Open Database and relaxing it with the learned potential PET-OMat", "slab": {"atoms": 80, "thickness_A": 22.3, "surface_cell": {"a": 8.91, "b": 11.82, "gamma": 90.0}}}, "ground_state": {"method": "r²SCAN+rVV10", "program": "dft", "energy_above_hull_meV_per_atom": 1, "magnetic_order": "none"}, "notes_on_the_results": {"notes": ["More than 3.5 Å below the face, neighbouring atoms move 0.5 Å against each other as the slab relaxes, so it may no longer be a piece of this crystal. So its figures are unreliable, and none is given as a value."], "on_the_method": {"known_error": "None applies, since it gives no value."}}, "run_times": {"this_property": ["The learned potential PET-OMat, first guess at the structure, which DFT may not use (8 atoms): 7 s on 4 vCPUs (Intel Xeon).", "The learned potential PET-OMat, screening and relaxations of candidate slabs, 5 runs (at most 128 atoms): from 52 s (1 face) to 8.8 min (14 faces) on 16 vCPUs, summing to 13 min.", "r²SCAN+rVV10 single point, 28 runs: from 16 s (16 atoms, 30 k-points) to 8.1 min (64 atoms, 40 k-points, cell with vacuum) on 16 vCPUs, summing to 56 min.", "r²SCAN+rVV10 single point, 10 runs: from 10 s (8 atoms, 54 k-points) to 3.5 min (8 atoms, 891 k-points) on 4 vCPUs, summing to 6.5 min.", "r²SCAN+rVV10 relaxation in a fixed cell, 4 runs (cell with vacuum): from 53 s (40 atoms, 6 k-points, 8 steps) to 2.5 min (80 atoms, 4 k-points, 7 steps) on 16 vCPUs (AMD EPYC), summing to 5.8 min.", "r²SCAN+rVV10 single point with band energies, 2 runs (cell with vacuum): 1.7 min (40 atoms, 9 k-points, bands at 20 k-points) and 7.1 min (80 atoms, 6 k-points, bands at 14 k-points) on 16 vCPUs (AMD EPYC).", "r²SCAN+rVV10 single point with band energies, 2 runs (8 atoms, bands at 1 k-point): 9 s (32 k-points) and 12 s (75 k-points) on 4 vCPUs (AMD EPYC).", "HSE06 single point with band energies (8 atoms, 75 k-points, bands at 4 k-points): 33 s on 16 vCPUs (AMD EPYC).", "HSE06 single point (24 atoms, 4 k-points, cell with vacuum): 7.8 min on 16 vCPUs (Intel Xeon).", "Together these used 25 vCPU-hours.", "These runs were for 9 cuts of its faces together."]}}